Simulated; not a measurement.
{"formula": "MoMn4Ir", "space_group": "F-43m", "property": "Mössbauer parameters", "of": {"nucleus": "193Ir"}, "method": {"name": "r²SCAN", "program": "dft", "known_error": "These runs use the DFT code's usual PAW data, as the ground state did."}, "notes": ["The hyperfine field rests on the calculated magnetic order, leaves out its orbital and dipolar parts, which can be as large, and isn't given as a value. It has hardly been tested at this nucleus, and may be several times off.", "Spin–orbit coupling is left out, which can move the gradients at and beside Ir. In our tests it moved some heavy elements' by next to nothing, and Bi's in Bi₂Se₃ by over half.", "The gradients are those of the magnetic state, whose order, uneven filling of the orbitals or slight distortion can give a site a gradient or an asymmetry that the structure's symmetry forbids.", "The line was fitted to shifts from −2.26 to +0.26 mm/s, so one outside that range may be further off.", "The remaining notes are on the crystal's structure and ground state.", "r²SCAN can give a metal moments that are too large, or that the real one lacks, and can choose the wrong order."], "caution": "The crystal's structure or ground state is in some doubt; see the notes after the results.", "values": {"sites": {"Ir": {"isomer_shift_mm_per_s": 0.38, "quadrupole_splitting_mm_per_s": -0.17, "Vzz_1e21_V_per_m2": -1.1, "asymmetry": 0, "Vzz_axis": "along ⟨100⟩", "contact_hyperfine_field_T": null}}}, "structure": {"cell": {"a": 6.738}, "sites": [["Mo", "4a", 0, 0, 0], ["Mn", "16e", 0.6244, 0.6244, 0.6244], ["Ir", "4c", 0.25, 0.25, 0.25]], "relaxed_in": "r²SCAN", "starting_structure": "a calculated one from the Alexandria database"}, "ground_state": {"method": "r²SCAN", "program": "dft", "energy_above_hull_meV_per_atom": 284, "magnetic_order": "antiferromagnetic"}, "notes_on_the_results": {"notes": ["The parameters are for atoms at rest. Velocities are for the γ ray of 73 keV. The splitting has the sign of eQVzz, for the ground level's tabulated quadrupole moment Q of +751 mb (Stone, IAEA, INDC(NDS)-0833, 2021).", "At Ir the calculation gives a contact hyperfine field of zero.", "By Löwdin's projections in the DFT code, Ir's d orbitals hold 7.97 electrons, and dxy + dx²−y² − (dxz + dyz)/2 − dz² is +0.03, with z along the axis of Vzz. These counts move charge from anions to cations, so they compare only between sites with like neighbours, and to about 0.03 electron. A positive imbalance makes Vzz more positive, but uneven p orbitals, which aren't counted, often outweigh it.", "The isomer shift is against Ir metal, from the density at the nucleus by a straight line that is fitted to the measured shifts of 7 sites. So few sites make the known error itself unsure, and five of them are complex ions, which we calculated in salts of our own choice.", "The structure's symmetry would allow no gradient at Ir, but the magnetic order, or a distortion too slight to be shown, breaks that symmetry.", "The remaining notes are on the crystal's structure and ground state.", "In its magnetic order, a distortion strains the crystal by up to 1.2% and shifts atoms by up to 0.01 Å, which is averaged out in the structure that is given."]}, "run_times": {"this_property": ["r²SCAN single point with electric field gradients (6 atoms, 17×17×17 k-mesh, spin-polarised): 2.1 min on 16 vCPUs (Intel Xeon).", "r²SCAN single point with electric field gradients on a coarser k-mesh as a check (6 atoms, 2,400 k-points, spin-polarised): 3.3 min on 4 vCPUs (Intel Xeon).", "r²SCAN single point (6 atoms, 12×12×12 k-mesh, spin-polarised): 37 s on 16 vCPUs (AMD EPYC).", "Together these used 56 vCPU-minutes."]}}